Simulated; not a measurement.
{"formula": "HfIrAl", "space_group": "Pnma", "property": "Bader charges", "method": {"name": "r²SCAN, with Bader's analysis of the density", "program": "our DFT code", "known_error": "In our tests on over 100 crystals, our DFT code's and VASP's mean charges of an element differed by 0.01 e in the median, and by about 0.3 e at most, in perchlorates, where our DFT code's match a calculation with all the electrons."}, "notes": ["A Bader charge is not an oxidation state: in a salt it's usually smaller, and in an alloy it also counts how the atoms share the space.", "Our own script averages the atoms' charges, and gives any maximum of the density on a bond between two like atoms of a non-metal or metalloid to those atoms.", "Electrons between the atoms, as in an electride, count as an atom's unless the density has a maximum there.", "The values leave out spin–orbit coupling."], "structure": {"cell": {"a": 6.33, "b": 4.271, "c": 7.554}, "sites": [["Hf", "4c", 0.026, 0.25, 0.1777], ["Ir", "4c", 0.249, 0.25, 0.8819], ["Al", "4c", 0.1422, 0.25, 0.5587]], "relaxed_in": "r²SCAN", "starting_structure": "a calculated one from the Open Quantum Materials Database"}, "values": {"mean_charges_e": {"Hf": 1.72, "Ir": -3.55, "Al": 1.83}, "mean_basin_volumes_Å3": {"Hf": 13.5, "Ir": 30.9, "Al": 6.6}}, "ground_state": {"method": "r²SCAN", "program": "our DFT code", "energy_above_hull_meV_per_atom": 0, "magnetic_order": "none"}, "run_times": {"this_property": ["Our DFT code, r²SCAN single point with Bader charges (12 atoms, 420 k-points): 59 s on 4 vCPUs (AMD EPYC)."]}}